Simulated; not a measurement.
{"formula": "ErNiAl", "space_group": "P-62m", "property": "plasma frequency and Fermi velocity", "method": {"name": "r²SCAN", "program": "Our DFT code and BoltzTraP2 26.3.1", "known_error": "In our tests on 28 metals, its plasma frequencies missed the measured ones by 13% in the median and were mostly too high, most of all in the magnets Fe and FeSn, at 1.7 and 2.6 times the measured."}, "notes": ["BoltzTraP2 interpolated the bands from 720 irreducible k-points. The sums over the Fermi surface are at 300 K, without spin–orbit coupling. The plasma frequency is Drude's, unscreened. All electrons are taken to have one mean free path λ, which isn't calculated. Correlations that make electrons heavier are left out.", "The remaining notes are on the crystal's structure and ground state.", "A real form can lie above another if it is made at high pressure or temperature. DFT can also misrank two forms, as r²SCAN puts rutile above anatase, and hcp Co above bcc.", "Er is calculated as trivalent, with its 4f electrons held in the core, so their moment and levels are left out. Its PAW file is pslibrary's, regenerated with an added f projector that was set by agreement with VASP."], "caution": "The crystal's structure or ground state is in some doubt; see the notes after the results.", "structure": {"cell": {"a": 6.933, "c": 3.774}, "sites": [["Er", "3f", 0.4176, 0, 0], ["Ni", "1a", 0, 0, 0], ["Ni", "2d", "1/3", "2/3", 0.5], ["Al", "3g", 0.7636, 0, 0.5]], "relaxed_in": "r²SCAN", "starting_structure": "a calculated one from the Materials Project"}, "values": {"plasma_frequency_eV": 4.17, "rms_fermi_velocity_1e5_m_per_s": 3.97, "resistivity_times_mean_free_path_1e-16_ohm_m2": 12.2, "lowest_plasma_frequency_eV": 3.43, "highest_plasma_frequency_eV": 5.35, "resistivity_times_mean_free_path_along_best_axis_1e-16_ohm_m2": 7.78, "resistivity_times_mean_free_path_along_worst_axis_1e-16_ohm_m2": 16.9}, "ground_state": {"method": "r²SCAN", "program": "our DFT code", "energy_above_hull_meV_per_atom": 8, "magnetic_order_without_4f_moments": "none"}, "notes_on_the_results": {"notes": ["The plasma frequency is 3.43 eV in the ab plane and 5.35 along c, with a root mean square of 4.17. On their own k-mesh, these sums have 0.74 states per eV and atom at the Fermi level.", "The resistivity times λ is 16.9 × 10⁻¹⁶ Ω m² in the ab plane and 7.78 along c, with a harmonic mean of 12.2.", "The remaining notes are on the crystal's structure and ground state.", "The crystal lies 8 meV per atom above another structure of this formula, one built by analogy with a form of ErNiGa, in space group Pnma."]}, "run_times": {"this_property": ["Our DFT code, r²SCAN single point with band energies, 2 runs (9 atoms, 396 k-points): 19 s (bands at 56 k-points) and 26 s (bands at 126 k-points) on 4 vCPUs (AMD EPYC).", "Our DFT code, r²SCAN single point with band energies, 5 runs (9 atoms, 396 k-points): from 15 s to 21 s (both of those: bands at 320 k-points) on 16 vCPUs (AMD EPYC), summing to 88 s.", "BoltzTraP2, band interpolation and Boltzmann transport, 4 runs (9 atoms, 6 bands): from 7 s (56 irreducible k-points) to 12 s (720 irreducible k-points) on 4 vCPUs (AMD EPYC), summing to 33 s.", "Together these used 29 vCPU-minutes."]}}